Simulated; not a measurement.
{"film": "amorphous In–Zn oxide (In:Zn = 2:1)", "defect": "one added H", "method": "Plane-wave PAW DFT in VASP 6.6.1, with the potentials In_d, Ga_d_GW, Zn, O and H, at 450 eV, in a periodic amorphous cell of about 72 metal atoms, made self-consistent at the one k-point (¼, ¼, ¼). Each run begins with a rough one in PBEsol, which in a charged cell gives a BRMIX warning, as it starts from neutral atoms. Every run is a single point at a structure that r²SCAN relaxed in our DFT code, in a cell that a learned potential had quenched. A defect's structure is a minimum from a search about one site. It needn't be the lowest there, nor its charge the stable one. The cell has one defect for about 100 O, and a uniform background cancels any charge. Its O are matched to the perfect film's by the least movement, which also names any vacant site, and a distance from the defect is from the nearest of that site and its H. r²SCAN and LAK are meta-GGAs, and HSE06 is a screened hybrid. A quadrupole coupling, as NMR sees it, is C_Q = eQV_zz/h, where V_zz is the largest principal value in size of the electric field gradient at the nucleus, with the atoms at rest and no spin. η is that tensor's asymmetry, from 0 to 1, and near 1 the sign of C_Q means little. Q is 2.85783 for ²H, −25.58 for ¹⁷O, 772 for ¹¹⁵In, 107 for ⁷¹Ga and 122 for ⁶⁷Zn, in mb (Pyykkö, Mol. Phys. 116, 1328, 2018), the last good to 8%. The cores are frozen, so their polarisation is left out. The atoms described are any H, any hydroxyl's O, the nearest metal to any H on metal and, where electrons are trapped, the nearby metal or pair of metals whose spheres gain most s electrons in r²SCAN. Beside an H, those must also match the metals that hold the electrons in our DFT code. If that leaves no O or no metal, the most changed one is added, which is that within 4 Å whose 1s level the defect moves most, up or down. In, Ga and Zn count as bonded to O within 2.65, 2.35 and 2.5 Å, and to H within 2.45, 2.2 and 2.25, and H to O within 1.3.", "film's_making": "The film is modelled by 8 cubic, periodic and stoichiometric cells of 168 atoms, with no surface and no hydrogen of their own. A learned potential cooled each from a melt, at 30 K/ps from 1,900 to 700 K, at no pressure. Most compositions were cooled more slowly, but those like this one then tend to crystallise. r²SCAN relaxed the cells to zero pressure, though a cube keeps a shear stress of about 1 GPa, and aged them: it put a vacancy (neutral, and +2) or a proton at each O, or a hydride beside each metal atom, relaxed, undid that and relaxed again, and kept any form that was over 0.04 eV lower with no O–O or metal–metal bond. A wider search can still find lower ones. A sputtered or ALD film isn't made so, and its structure may differ.", "known_errors": "Against PySCF's r²SCAN with all electrons in 11 small molecules, the gradients at In, Ga and Zn were on average 10 to 12% too small with the usual potentials, and 2 to 4% with semicore ones, which free the next s and p shells. With either they were about 4% too small at O, and 3% too large at H. In four cells of amorphous InGaZnO₄, semicore potentials raised In's by 10%, Ga's by 9% and Zn's by 4%. No value here is corrected for that. In five defects' cells with the usual potentials, a cutoff of 600 eV or four k-points moved an element's in r²SCAN by under 1% on average. No larger cell was tried, and no second code has repeated a film.", "lab_check": "Against seven measured couplings of Zn, Ga and O in crystalline oxides and hydroxides, r²SCAN's median miss was 20%, which misses our bar of 15%, LAK's 20% and HSE06's 18%. r²SCAN's were 20 to 26% too small at three Ga, 43% at the one Zn, and up to 17% too large at three O. With semicore potentials, which we tried afterwards, its median miss was 18%. We found none at In or H, or in a film.", "series": "Quadrupole couplings: added H atoms in amorphous In–Zn oxide (In:Zn = 2:1)", "cell": {"name": "cell 3, site 109", "atoms_with_no_defect": "In48 Zn24 O96", "side_Å": 13.03, "film's_density_g/cm³": 6.48}, "charge": "−1", "hydrogen_is": "H on metal", "atoms_within_4_Å_of_the_defect_or_described_below,_by_their_numbers_in_this_cell,_xyz_in_Å": "H 168: 0.00 0.00 0.00; In 8: -1.29 1.11 0.64; In 24: 0.45 -0.17 -1.85; O 109: 2.35 0.26 -1.12; O 163: -0.52 -2.02 -1.60; O 158: -2.42 -0.69 1.27; O 99: -0.32 0.25 2.90; O 136: -0.29 2.94 0.07; O 105: -2.64 0.97 -1.06; In 20: -2.17 -2.06 -0.28; O 73: 2.32 -1.37 1.68; O 102: -0.24 1.59 -2.76; In 42: 3.27 0.36 0.87; O 95: 2.10 1.77 2.02; Zn 48: 1.27 -1.26 3.21; O 121: -1.10 -3.57 0.65; Zn 67: 0.40 3.28 -1.89; In 31: -1.63 -1.46 3.14; O 132: 1.45 -1.17 -3.40; O 159: -2.44 2.22 2.04", "about_this_form": ["This form came from a search for H on metal, which usually isn't the lowest at this charge: in r²SCAN a hydroxyl beside a metal–metal bond is often lower.", "The film doesn't go back once this defect is undone, so its changes include a lasting rearrangement."], "nuclei": [{"nucleus": "²H of atom 168", "is": "an H on metal", "neighbours_(and_how_many_O_each_metal_has)": "In at 1.81 Å (5 O), In at 1.91 Å (4 O); nearest O at 2.62 and 2.63 Å", "C_Q_MHz": {"r²SCAN": 0.06, "LAK": 0.062, "HSE06": 0.061}, "η": {"r²SCAN": 0.3, "LAK": 0.28, "HSE06": 0.31}}, {"nucleus": "¹⁷O of atom 163", "is": "the most changed O within 4 Å", "neighbours_(and_how_many_O_each_metal_has)": "In at 2.11 Å (6 O), In at 2.11 Å (4 O), In at 2.12 Å (5 O), In at 2.44 Å (6 O)", "from_the_defect_Å": 2.63, "in_the_perfect_film": "In at 2.05 Å (6 O), In at 2.09 Å (5 O), In at 2.13 Å (6 O), In at 2.45 Å (6 O)", "moved_from_there_Å": 0.2, "in_the_perfect_film_in_r²SCAN": {"C_Q_MHz": -2.6, "η": 0.83}, "C_Q_MHz": {"r²SCAN": 3.24, "LAK": 2.96, "HSE06": 3.45}, "η": {"r²SCAN": 0.51, "LAK": 0.57, "HSE06": 0.48}}, {"nucleus": "¹¹⁵In of atom 8", "is": "the nearest metal to an H on metal", "neighbours": "O at 2.13, 2.16, 2.18, 2.21 and 2.61 Å; H at 1.81 Å; nearest metal In at 3.24 Å", "from_the_defect_Å": 1.81, "in_the_perfect_film": "O at 2.08, 2.10, 2.13, 2.25 and 2.28 Å; nearest metal In at 3.09 Å", "moved_from_there_Å": 0.4, "in_the_perfect_film_in_r²SCAN": {"C_Q_MHz": 312, "η": 0.33}, "C_Q_MHz": {"r²SCAN": 210, "LAK": 210, "HSE06": 218}, "η": {"r²SCAN": 0.85, "LAK": 0.86, "HSE06": 0.84}}], "other_atoms_within_4_Å": {"columns": "the atom (and its neighbours), its distance from the defect in Å, C_Q in MHz in the perfect film in r²SCAN, the same here in r²SCAN, LAK and HSE06, and η here in r²SCAN", "rows": ["In 24 (4 O and 1 H, was 5 O) 1.91 199 99 98 103 0.72", "O 109 (In4) 2.62 -1.69 -1.29 -1.14 -1.42 0.44", "O 158 (In3Zn) 2.82 -2.29 2.31 2.27 2.39 0.88", "O 99 (In4Zn, was In3Zn) 2.93 3.90 2.67 2.46 2.82 0.40", "O 136 (In3Zn, was In2Zn) 2.95 5.28 -2.19 -2.06 -2.31 0.57", "O 105 (In2Zn, was In4) 3.01 -1.60 3.49 3.23 3.75 0.53", "In 20 (5 O, was 6 O) 3.01 -139 -180 -179 -189 0.94", "O 73 (In2Zn) 3.17 4.58 4.66 4.15 5.00 0.38", "O 102 (In2Zn2) 3.19 1.45 1.63 1.57 1.72 0.46", "In 42 (6 O) 3.40 -180 -171 -168 -180 0.10", "O 95 (In3) 3.41 5.54 6.17 5.68 6.50 0.31", "Zn 48 (4 O) 3.68 28.1 32.2 32.8 32.7 0.24", "O 121 (In3Zn) 3.79 2.29 2.06 1.93 2.19 0.45", "Zn 67 (4 O) 3.81 -8.2 13.8 14.1 14.0 0.73", "In 31 (5 O) 3.83 -200 -191 -189 -202 0.52", "O 132 (In3) 3.87 3.36 3.68 3.48 3.88 0.70", "O 159 (In3Zn) 3.88 2.83 3.47 3.27 3.69 0.77"]}, "run_times": ["r²SCAN ground state, with core levels and field gradients, in VASP, 2 runs (168 to 169 atoms): 762 to 779 s each on 16 vCPUs (AMD EPYC, Intel Xeon).", "LAK ground state, with core levels and field gradients, in VASP (169 atoms): 905 s on 16 vCPUs (Intel Xeon).", "HSE06 ground state, with core levels and field gradients, in VASP (169 atoms): 2,653 s on 16 vCPUs (Intel Xeon)."]}